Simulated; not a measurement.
{"formula": "NaLuS2", "space_group": "R-3m", "property": "relaxed structure and ground state", "method": {"name": "PBE", "program": "VASP 6.6.1", "in_general": "The crystal is relaxed with density functional theory in VASP, a plane-wave PAW code, using PBE, a GGA functional, with spin. DFT starts from a learned potential's guess (PET-MAD or PET-OMat) where that lies near the starting structure, and from the starting structure too where the guess goes far. A few collinear magnetic orders are tried wherever a moment survives, and the relaxation keeps the starting symmetry unless such an order lowers it. All this is at 0 K, for perfectly ordered crystals, without zero-point energy, spin–orbit coupling, a Hubbard U or long-range dispersion forces. VASP gives the energies, forces and stresses, and our own optimiser moves the atoms and the cell, with the stress corrected for the finite cutoff."}, "values": {"volume_Å3_per_atom": 22.13, "density_g_per_cm3": 4.92, "formation_energy_eV_per_atom": -1.823, "band_gap_eV": 2.31, "least_direct_gap_eV": 3.24, "magnetic_order": "none"}, "structure": {"cell": {"a": 3.909, "c": 20.066}, "sites": [["Na", "3a", 0, 0, 0], ["Lu", "3b", 0, 0, 0.5], ["S", "6c", 0, 0, 0.241]], "relaxed_in": "PBE", "starting_structure": "a measured one from the Crystallography Open Database", "before_relaxation": {"space_group": "R-3m", "cell": {"a": 3.891, "c": 19.85}, "sites": [["Na", "3a", 0, 0, 0], ["Lu", "3b", 0, 0, 0.5], ["S", "6c", 0, 0, 0.2415]]}}, "measured": ["Measured at 300 K: a = 3.891 Å and c = 19.850 Å (Fábry et al., Acta Crystallographica C, 2014; COD 2019541). The relaxed volume is 2.0% larger. In the measured cell, the relaxed fractional coordinates put every atom within 0.01 Å of its measured place."], "notes_on_the_results": {"notes": ["Relaxed NaLuS₂: space group R-3m, 4 atoms in the primitive cell, 22.13 Å³ per atom, 4.92 g/cm³", "Neighbours: Na has 6 S at 2.92 Å [NaS₆ octahedron, angles 84 to 96°]. Lu has 6 S at 2.71 Å [LuS₆ octahedron]. S has 3 Lu at 2.71 Å and 3 Na at 2.92 Å. The shortest Na–Na distance is 3.91 Å and Lu–Lu 3.91 Å.", "Formation energy: −1.823 eV per atom, from bcc Na (space group Im-3m), hcp Lu (space group P6_3/mmc) and orthorhombic S₈ (space group Fddd).", "Magnetism: no moments survive from a start with parallel spins.", "Band gap (PBE): 2.31 eV, indirect, from Γ to the zone-boundary point k = (0, 0.5, 1). The least direct gap is 3.24 eV, at the zone-boundary point k = (0, 0.5, 1). Here k is in the reciprocal axes of the conventional cell."]}, "run_times": {"this_calculation": ["VASP, PBE single point, 2 runs (4 atoms): 13 s (256 k-points) and 17 s (64 k-points, spin-polarised, light settings) on 16 vCPUs.", "The learned potential PET-OMat, finite-difference Hessian to precondition DFT's relaxation (4 atoms): 11 s on 4 vCPUs (AMD EPYC).", "VASP, PBE relaxation (4 atoms, 64 k-points, 2 steps): 17 s on 16 vCPUs (AMD EPYC).", "VASP, PBE single point with band energies (4 atoms, 108 k-points, bands at 106 k-points): 19 s on 16 vCPUs (Intel Xeon).", "Together these used 18 vCPU-minutes."]}}